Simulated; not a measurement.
{"formula": "YIrP", "space_group": "P6_3/mmc", "property": "optical response and colour of a metal", "method": {"name": "r²SCAN", "program": "dft", "known_error": "In our tests on 21 metals, its reflectance near 633 nm missed the measured one by 4 percentage points in the median, but by 19 to 28 in copper, TiN and AuAl₂, and in an earlier test by 38 in VN."}, "notes": ["The spectrum is that of independent particles, without local fields or spin–orbit coupling. The free electrons' damping isn't calculated, but taken as 0.1 eV. The transitions between bands are smeared by 0.1 eV, and their lifetimes, which would smooth peaks and dips, are left out.", "The lowest plasmon is taken as the first energy at which ε₁ rises through zero with an ε₂ under 2, or under 5 if that zero is sharp. The strongest peak of energy loss can lie far higher. Over 8 eV ε₁ often grazes zero, so the plasmon can be many eV wide, and another zero could have counted. Its energy hasn't been tested against measurement."], "caution": "The crystal's structure or ground state is in some doubt; see the notes after the results.", "values": {"unscreened_plasma_energy_of_free_electrons_eV": 5.57, "least_unscreened_plasma_energy_over_polarisations_eV": 3.1, "polarisation_of_plasmon_and_onset": "across c", "lowest_plasmon_eV": 18.31, "interband_onset_eV": null, "reflectance_percent": {"450 nm": 40, "550 nm": 51, "633 nm": 50, "650 nm": 50}, "permittivity_at_633_nm": {"ε1": -2.5, "ε2": 9.4}, "interband_ε2": {"0.5 eV": 29, "0.75 eV": 23, "1 eV": 18, "1.25 eV": 17, "1.5 eV": 9.6, "2 eV": 8.9, "3 eV": 7.8, "5 eV": 7.2}, "plasmonic_quality_−ε1/ε2_at_633_nm": 0.27, "colour_CIELAB": {"L*": 76, "a*": -1, "b*": 12, "C*": 12}, "sunlight_absorbed_by_an_opaque_piece_percent": 44, "daylight_through_a_10_nm_film_percent": 42, "width_of_hyperbolic_range_eV": 0.12, "absorption_of_a_small_sphere_in_water_um2_per_um3": {"400 to 700 nm": 24, "700 to 1350 nm": 6.2}, "mean_interband_ε2_from_800_to_2500_nm": 19}, "structure": {"cell": {"a": 3.988, "c": 8.223}, "sites": [["Y", "2a", 0, 0, 0], ["Ir", "2c", "1/3", "2/3", 0.25], ["P", "2d", "1/3", "2/3", 0.75]], "relaxed_in": "r²SCAN", "starting_structure": "a calculated one from the Alexandria database"}, "ground_state": {"method": "r²SCAN", "program": "dft", "energy_above_hull_meV_per_atom": 41, "magnetic_order": "none"}, "notes_on_the_results": {"notes": ["A reflectance is a flat surface's at normal incidence, and the colour is that of its mirror reflection in daylight. They and ε are means over polarisations. The film is free-standing, and the sunlight is AM1.5G. The sphere is far smaller than the wavelength, and a value for a range is a mean over photon energy.", "The crystal is so anisotropic that the film is calculated from the whole tensor of ε, and not from its mean. The film's value is the daylight that passes through flat grains which are much wider than the wavelength, averaged over all their orientations, for unpolarised light that falls face on. A single crystal 10 nm thick would pass 37 to 49%, depending on its orientation. A film whose grains are far smaller than its thickness would pass 43%, by Bruggeman's effective medium. We haven't tested either model of the grains against a measured film, and grains of a size between them can give a value outside both.", "The free electrons' plasma energy is 5.57 eV (6.5 across c and 3.1 along c). The plasmon is given for light polarised across c, where the crystal conducts best. That polarisation's ε₁ first rises through zero at 2.92 eV, but with an ε₂ of 4.9 that is too damped to count as a plasmon. With such a loss a zero counts only if its width is under a fifth of its energy, and this one's width is 0.72 eV. The lowest zero that is sharp, or has little loss, is the plasmon at 18.31 eV.", "Up to 8 eV, the mean ε₂ of the transitions between bands has local peaks of 8.7 at 3.2 eV and 9.0 at 5.9 eV. For light polarised across c, the ε₂ of the transitions between bands is already over 1 at 0.3 eV, the lowest energy that is looked at, so no onset is given. A clear window, in which it stays under 1 just above the plasmon, is looked for only where the plasmon lies under 5 eV.", "At 633 nm, by axis, ε is −7.6 + 11i across c and 7.6 + 5.1i along c. Depending on the polarisation, it reflects 62% across c and 27% along c, a contrast of 34 points by the unrounded values.", "Between 0.5 and 5 eV, a small sphere of it in water absorbs with its most prominent peak at 2.84 eV, where its cross-section for each volume is 35 μm² per μm³ and ε is −1.0 + 5.3i for the polarisation that absorbs most. The sphere's plasmon needs ε₁ near −3.5 and a small ε₂.", "From 1.60 eV to 1.72 eV the crystal is hyperbolic: ε₁ is negative for one polarisation and positive for another, and in both larger in size than ε₂. The loss matters least at 1.69 eV, where ε is −12 + 10i across c and 6.2 + 5.7i along c. Its lower end is set by the positive ε₁, and just beyond it ε is 5.9 + 5.9i along c. Its upper end is set by the negative ε₁, and just beyond it ε is −10 + 10i across c.", "The remaining notes are on the crystal's structure and ground state.", "The crystal lies 41 meV per atom above another structure of this formula, one from Alexandria in space group P2_13."]}, "run_times": {"this_property": ["r²SCAN single point with independent-particle optics (6 atoms, 726 k-points, 89 bands, k·p interpolation between the k-points): 73 s on 4 vCPUs (Intel Xeon)."]}}